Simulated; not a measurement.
{"formula": "CaSbF5", "space_group": "Cc", "property": "spin–orbit splittings at the band edges", "method": {"name": "r²SCAN with spin–orbit coupling", "program": "dft", "known_error": "In our tests on 11 semiconductors with no atom heavier than tellurium, r²SCAN's split-off energies were typically 5% under the measured ones (in Carrier and Wei, arXiv:cond-mat/0403409), while its gaps are usually too narrow, and its spin splittings have had only one test against measurement (Sakano et al., arXiv:1205.3005)."}, "notes": ["The bands, and so the gap, were made self-consistent with spin–orbit coupling, with no atom moved.", "Coordinates of k are in the reciprocal axes of the conventional cell.", "The remaining notes are on the crystal's structure and ground state.", "The gap of a halide in r²SCAN is typically 25 to 35% too narrow, by our tests."], "structure": {"cell": {"a": 8.474, "b": 6.853, "c": 8.443, "beta": 108.54}, "sites": [["Ca", "4a", 0, 0.004, 0], ["Sb", "4a", 0.013, 0.4553, 0.7748], ["F", "4a", 0.0238, 0.1218, 0.7555], ["F", "4a", 0.2315, 0.4982, 0.9798], ["F", "4a", 0.2614, 0.0775, 0.1513], ["F", "4a", 0.4438, 0.1604, 0.4586], ["F", "4a", 0.4496, 0.2149, 0.8578]], "relaxed_in": "r²SCAN", "starting_structure": "a calculated one from the Materials Project"}, "values": {"r²SCAN_gap_without_the_coupling_eV": 5.18, "r²SCAN_gap_with_the_coupling_eV": 5.13, "valence_top_at": "near k = (0.67, 0, −0.06)", "conduction_bottom_at": "near k = (0.48, 0.47, −0.01)", "valence_spin_splitting_meV": 1, "conduction_spin_splitting_meV": 13, "conduction_spin_splitting_coefficient_α_eV_Å": 0.23}, "ground_state": {"method": "r²SCAN", "program": "dft", "energy_above_hull_meV_per_atom": 61, "magnetic_order": "none"}, "notes_on_the_results": {"notes": ["Without the coupling, neither edge is a threefold level that lies clear of the other bands, so no split-off energy is given.", "Spins at the valence edge: the band's two branches lie 1.4 meV apart. The edge is a valley away from the k-points at which time reversal makes them meet, so it has no Rashba coefficient.", "Spins at the conduction edge: the band's two branches lie 13 meV apart. The edge lies 0.029 Å⁻¹ from the zone-boundary point k = (0.5, 0.5, 0), where time reversal makes them meet, and 3.1 meV lower than the band there. Near that point they part by 2αk, with a linear coefficient α of 0.23 eV Å roughly along [1 3 1] and 0.06 across it. The spins keep mostly to one axis, roughly along [3 −1 2]. Their component along it makes up 94% of their squared length, with each direction of k weighted by its splitting squared. The points that are equivalent to it, or nearly, have other axes, and over them all the share is 83%.", "The remaining notes are on the crystal's structure and ground state.", "The crystal's relaxation began in space group P1 with 14 atoms in the primitive cell, and ended within 0.03 Å of the higher symmetry of space group Cc.", "Another structure of this formula, one from the Materials Project in space group Cmcm, lies 51 meV per atom below the crystal."]}, "run_times": {"this_property": ["r²SCAN+SOC single point with band energies (14 atoms, 48 k-points, with a search for the band edges): 9.0 min on 16 vCPUs (AMD EPYC)."]}}